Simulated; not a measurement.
{"fragment": "cyclo[CH2CH2CH2CHCHCH]", "formula": "C6H9", "face": "RuAl(100)", "about": "Part of a network of reactions for the thermal atomic layer deposition of RuAl on itself. The slab was cut from the crystal at rev-vdW-DF2's lattice (a = 2.993 Å), and is 8.8 Å thick, with its lowest 57% of atoms held and Al outermost. In rev-vdW-DF2 it had the lowest surface energy of 8 endings of 5 low-index faces that aren't polar, each in its smallest cell, at chemical potentials midway between those of the film's equilibria with its two neighbouring solids. In rev-vdW-DF2's tests of this slab with Cl, CO and an adatom, a finer k-mesh than the energies' moved an energy of adsorption by up to 0.02 eV (0.9%), a wider cell (where the site was the same) by 0.02 eV (0.9%), and more held layers by 0.02 eV (1.2%), where the percentages are of those energies' mean size.", "method": "Plane-wave PAW DFT. rev-vdW-DF2 made the structures and vibrations, from starts that learned potentials proposed, and r²SCAN+rVV10, optB88-vdW and RPBE are single points on those structures. optB88-vdW is close kin to rev-vdW-DF2, so their agreement shows little, and RPBE has no dispersion, so it binds large fragments too weakly. A star marks what is adsorbed. Each fragment is alone in its cell on a clean face, where a film that grows is crowded and rough. Energies are electronic, with no zero-point energy unless they say so. The slab is Al48Ru36, with its lowest 48 atoms held, in a cell of 1.07 nm² by 27.5 Å, with a dipole correction. Its k-mesh is 2×2 shifted for structures and 3×3 for energies, which are extrapolated from a Gaussian smearing of 0.2 eV. Each energy had a search for lower electronic states. rev-vdW-DF2's also tested for a magnet, and the other methods have spin only where it found one. Free molecules and solids were relaxed in rev-vdW-DF2 too, in cells and meshes of their own, and each method has one cutoff for them and the slab. Atoms count as bonded within 1.22 times the sum of their covalent radii plus 0.1 Å, and hollows of different stacking aren't told apart. Wavenumbers are with the slab held still, so by the reduced mass the stretch of a bond to one of its atoms is too low, by up to about half where that atom is much the lighter.", "search": "The learned potential PET-MAD relaxed 112 starts, which were made by docking it at random sites. It then tried 96 changes to the lowest. Another learned potential relaxed 144 more starts. DFT relaxed 4 of the proposed structures.", "known_errors": ["Against 9 binding energies of H, O and small molecules on Ru, Rh and Ir, derived from measurements, the mean absolute error was 0.33 eV (29% of the mean size) in rev-vdW-DF2, 0.49 (43%) in r²SCAN+rVV10, 0.33 (29%) in optB88-vdW and 0.29 (25%) in RPBE. In rev-vdW-DF2, all of them were too strong. RPBE's error is mostly that of NH₃ and two alkanes, which it binds too weakly or not at all. In rev-vdW-DF2, 7 differences between them of over 0.2 eV (0.61 on average) were 25% off, and 100% had the right sign. So rev-vdW-DF2 missed our pass mark (0.2 eV and 25%, with differences under 50% off and 85% right in sign). Trends between faces are barely tested. No measured case had a halogen, a precursor or a large ligand, or was on Mo or a compound.", "A random 75 early fragments were searched again, about three times as hard and from another seed. In rev-vdW-DF2 that found a state over 0.1 eV lower (3% of a mean formation energy) in 6 of them, by at most 0.8 eV. The larger ones among them had had about 50 to 65 starts on PET-MAD, where later ones have 112."], "first_starts_that_became_something_else_on_PET-MAD": {"[CH]1[CH]2[CH2][CH2][CH2][CH]12*": 3}, "formation_energy_eV": {"reaction": "6 CH4(g) → cyclo[CH2CH2CH2CHCHCH]* + 7.5 H2(g)", "rev-vdW-DF2": 4.49, "r²SCAN+rVV10": 5.28, "optB88-vdW": 4.41, "RPBE": 6.2, "range": "1.79 eV, 35% of their mean size (0.87 eV without RPBE)", "signs": "agree"}, "in_rev-vdW-DF2": {"bonded": "C to 1 Al (×2)", "bonds_to_the_slab_Å": {"C3–Al(s)": [2.26], "C14–Al(s)": [2.26]}, "own_bonds_Å": {"C1–C3": 1.41, "C3–C5": 1.52, "C5–C8": 1.53, "C8–C11": 1.53, "C1–C14": 1.41, "C11–C14": 1.52}, "bader_charge_e": -0.91, "bader_charges_e": {"C1": -0.07, "C3": -0.4, "C5": 0.05, "C8": 0.05, "C11": 0.05, "C14": -0.4}, "work_function_eV": {"clean": 3.36, "with_it": 3.15}, "largest_move_of_a_slab_atom_Å": 0.19, "wavenumbers_cm-1": "74 77 106 140 160 219 295 308 440 486 540 692 714 761 799 818 887 916 940 979 1023 1033 1097 1101 1145 1180 1219 1276 1293 1299 1330 1375 1382 1398 1432 1479 2719 2727 2926 2959 2960 2972 3005 3008 3042", "poses_and_their_eV_above_it_on_the_structures_mesh": [["C to 1 Al (×2)", 0.0], ["C to 1 Al (×2)", 0.14], ["C to 1 Al (×3)", 0.56]], "structure_Å": "C1 0.00 0.00 2.45; H2 0.61 0.91 2.37; C3 0.67 -1.24 2.43; H4 1.74 -1.20 2.68; C5 -0.10 -2.43 2.99; H6 0.56 -3.05 3.61; H7 -0.46 -3.12 2.19; C8 -1.33 -1.99 3.80; H9 -0.99 -1.48 4.71; H10 -1.92 -2.86 4.11; C11 -2.21 -1.02 2.99; H12 -2.71 -1.61 2.19; H13 -3.04 -0.64 3.61; C14 -1.40 0.14 2.43; H15 -1.77 1.15 2.68; Al(s) 0.93 -1.28 0.19; Al(s) -1.54 0.37 0.19"}, "run_times": ["a search for a fragment's poses with the learned potential PET-MAD (99 atoms): 772 s on 16 vCPUs (AMD EPYC).", "relaxations with a learned potential, and not DFT (99 atoms): 34 s on one shared H100.", "rev-vdW-DF2 relaxation of a slab, 5 runs (84 to 99 atoms): 28 to 392 s each on 16 vCPUs (AMD EPYC).", "rev-vdW-DF2 single point on a slab, with a search for lower electronic states, 3 runs (84 to 99 atoms): 16 to 318 s each on 16 vCPUs (AMD EPYC).", "r²SCAN+rVV10 single point on a slab, with a search for lower electronic states, 2 runs (84 to 99 atoms): 105 to 172 s each on 16 vCPUs (AMD EPYC).", "optB88-vdW single point on a slab, with a search for lower electronic states, 2 runs (84 to 99 atoms): 30 to 59 s each on 16 vCPUs (AMD EPYC).", "RPBE single point on a slab, with a search for lower electronic states, 2 runs (84 to 99 atoms): 25 to 41 s each on 16 vCPUs (AMD EPYC).", "rev-vdW-DF2 force constants of an adsorbate by finite differences in the DFT code, 3 runs (99 atoms): 453 to 566 s each on 16 vCPUs (AMD EPYC)."]}